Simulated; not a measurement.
{"formula": "K2AgAl3F12", "space_group": "R-3m", "property": "spin–orbit splittings at the band edges", "method": {"name": "r²SCAN with spin–orbit coupling", "program": "dft", "known_error": "In our tests on 11 semiconductors with no atom heavier than tellurium, r²SCAN's split-off energies were typically 5% under the measured ones (in Carrier and Wei, arXiv:cond-mat/0403409), while its gaps are usually too narrow, and its spin splittings have had only one test against measurement (Sakano et al., arXiv:1205.3005)."}, "notes": ["The bands, and so the gap, were made self-consistent with spin–orbit coupling, with no atom moved.", "The crystal has an inversion, which with time reversal keeps every level twofold, so no band's spins are split.", "Coordinates of k are in the reciprocal axes of the conventional cell.", "The remaining notes are on the crystal's structure and ground state.", "r²SCAN puts Cu's and Ag's filled d levels too high, so such a compound's gap is typically 1 to 2 eV too narrow, and can close."], "values": {"r²SCAN_gap_without_the_coupling_eV": 4.2, "r²SCAN_gap_with_the_coupling_eV": 4.08, "valence_top_at": "zone-boundary point k = (0, 0, 1.5)", "conduction_bottom_at": "Γ", "valence_spin_splitting_meV": 0, "valence_spin_splitting_coefficient_α_eV_Å": 0, "conduction_spin_splitting_meV": 0, "conduction_spin_splitting_coefficient_α_eV_Å": 0}, "structure": {"cell": {"a": 6.997, "c": 17.165}, "sites": [["K", "6c", 0, 0, 0.3771], ["Ag", "3a", 0, 0, 0], ["Al", "9d", 0.5, 0, 0.5], ["F", "18h", 0.1261, 0.8739, 0.1574], ["F", "18h", 0.1508, 0.8492, 0.7316]], "relaxed_in": "r²SCAN", "starting_structure": "a calculated one from the Alexandria database"}, "ground_state": {"method": "r²SCAN", "program": "dft", "energy_above_hull_meV_per_atom": 11, "magnetic_order": "none"}, "notes_on_the_results": {"notes": ["Without the coupling, neither edge is a threefold level that lies clear of the other bands, so no split-off energy is given."]}, "run_times": {"this_property": ["r²SCAN+SOC single point with band energies (18 atoms, 50 k-points, with a search for the band edges over many further k-points): 21 s on 16 vCPUs (Intel Xeon)."]}}